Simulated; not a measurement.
{"material": "A free film of tetragonal (P4₂/nmc) HfO2 with (100) faces, 8 layers of cations thick, at its crystal's own lattice, with 3 × (O added as a peroxide) on each face of the cell", "series": ["A free film of tetragonal (P4₂/nmc) HfO2 with (100) faces, 8 layers of cations thick, at its crystal's own lattice, with both faces ended alike. What changes is the ending.", "A free film of HfO2 with faces that come from the fluorite cube's {110}, 8 layers of cations thick, at its crystal's own lattice, with 3 × (O added as a peroxide) on each face of the cell. What changes is the phase and its face.", "A free film of tetragonal (P4₂/nmc) HfO2 with (100) faces, 8 layers of cations thick, at its crystal's own lattice, with n × (O added as a peroxide) on each face of the cell. What changes is the number n.", "A free film of a compound in the phase tetragonal (P4₂/nmc) with (100) faces, 8 layers of cations thick, at its crystal's own lattice, with 3 × (O added as a peroxide) on each face of the cell. What changes is the compound."], "method": "Plane-wave PAW DFT in VASP 6.6.1, with static nuclei and a 600 eV cutoff, on a neutral periodic film of Hf16O38 with 14 Å of vacuum and a dipole correction. It was cut from the crystal's r²SCAN+rVV10 structure (indexed on a cell of 3.565, 3.565 and 5.157 Å at 90.0°, 90.0° and 90.0°), with a face of 5.157 × 7.131 Å at 90.0°. Energies are on a 2×1 k-mesh that is shifted off Γ. Levels are on a 2×2 one with Γ, which can miss a band's edge, and so are HSE06's energies, as differences from r²SCAN+rVV10's. One-shot HSE06 is HSE06's energy and levels on r²SCAN+rVV10's orbitals, without self-consistency. There is no vibrational energy, substrate or electrode. The learned potential PET-MAD, with an electrostatic term of ours, relaxed 429 arrangements of a face on 1 cut of the crystal, with the inside held, and then 48 whole films. It also relaxed 18 starts made from the forms that like films take at another thickness or strain, in a smaller cell or in a like compound. With steps from PET-MAD, r²SCAN+rVV10 relaxed 7 structures, and this is the lowest that keeps the phase. The others ended +0.22, +0.23, +0.24, +0.24, -0.58 and -1.32 eV from it. No larger cell was searched, and no other phase unless this film or a like one fell into it. Every atom was free, with no symmetry. The other functionals' values are single points on that structure and on its crystal's. By our own marks, a film keeps its phase if at most a twentieth of its middle layers' bonds break, as few are new, and as vectors they lie within 0.3 Å of the crystal's on average, and keep 40% of the differences between their lengths. A bond that moves by over 1.2 Å counts as broken.", "known_errors": ["We have no measured energy for this sort of ending.", "The crystals' ionisation energies in HSE06, one-shot or self-consistent, against 9 from photoemission on oxides and GaN: 7% off on average (our mark is 10%), and 3 are too large in size; the changes between them are 71% off (mark 50%), and 24 of 27 go the right way. This missed our marks.", "A search with twice the effort, from another seed, found a lower form, by over 0.02 J/m², in 3 of 34 films with an ending or moved ions that keep their phase. The largest gain was 0.09 J/m², or 8% of their mean surface energy.", "The records give the forms so found, but a film with no such start may have missed as much.", "In PBEsol, Quantum ESPRESSO's energies for each area differ from VASP's by 1.1% on average, in 82 of our bare films.", "On average over the 348 of our bare HfO2 films that had both, one-shot HSE06 differs from self-consistent HSE06 by 0.3% in the energy for each area, +0.05 eV (+0.6%) in the ionisation energy and +0.13 eV (+2.5%) in the gap.", "Another code, our DFT code, with its own PAW files, puts the polar, antipolar and tetragonal crystals' r²SCAN+rVV10 energies over the monoclinic's within 2.1 meV per cation of VASP's, and within 3.5%."], "doubts": ["Some of these results are doubtful; see the notes after them."], "thickness_at_the_crystal's_density_nm": 1.43, "r²SCAN+rVV10_phase": "Of the 96 bonds that its middle has as cut, it has broken 2, and it has made 0 new. As vectors they lie 0.22 Å from the crystal's, and have 73% of the differences between their lengths. The coordination there is 6.9. So it keeps its phase. It is only metastable, as another film that was found lies 1.32 eV a cell (83 meV per cation) lower in r²SCAN+rVV10, at the same lattice. Of the 96 bonds that that one's middle has as cut, it has broken 14, and it has made 0 new. As vectors they lie 0.70 Å from the crystal's, and have 11% of the differences between their lengths. The coordination there is 6.3. So it has left its phase, as it was cut. Of the compound's crystals that we calculated, each turned and strained to fit, the nearest to its middle is monoclinic (P2₁/c), with the atoms a root-mean-square 0.14 Å off, and the next is non-polar orthorhombic (Pbcn), at 0.33 Å.", "energies": {"about": "The film's energy over that of its crystal and the gases, for the area of its two faces, so it's their mean. The cell takes up 3 O2, as free molecules at 0 K.", "surface_energy_J_per_m2": {"r²SCAN+rVV10": 2.436, "r²SCAN": 2.308, "PBEsol": 2.028, "LDA": 1.912, "one-shot HSE06": 2.333, "spread_as_percent_of_the_main_value": 22}, "the_compound's_usual_phase": "monoclinic (P2₁/c)", "the_film's_energy_over_that_phase's_crystal_and_the_gases_meV_per_cation": {"r²SCAN+rVV10": 826.8, "r²SCAN": 809.7, "PBEsol": 716.6, "LDA": 663.0, "one-shot HSE06": 824.7}, "its_own_crystal's_part_of_that_meV_per_cation": {"r²SCAN+rVV10": 127.8, "r²SCAN": 147.5, "PBEsol": 134.8, "LDA": 114.6, "one-shot HSE06": 155.5}, "coverage": "8.16 × (O added as a peroxide) per nm²", "energy_of_the_change_from_the_bare_film_eV": {"for": "each (O added as a peroxide)", "r²SCAN+rVV10": 0.608, "r²SCAN": 0.737, "PBEsol": 0.61, "LDA": 0.321, "one-shot HSE06": 0.885, "methods_agree_on_the_sign": "yes"}}, "r²SCAN+rVV10_stress": {"about": "The film's stress beyond its crystal's, as the mean of its two faces. It's positive where a face would shrink, and x is along the cell's first axis.", "surface_stress_N_per_m": {"xx": 1.11, "yy": 0.99, "xy": 0.34}}, "levels_eV": {"the_top's_vacuum_over_the_bottom's": {"r²SCAN+rVV10": -0.4, "r²SCAN": -0.4, "PBEsol": -0.37, "LDA": -0.36}, "about_the_edges": "Against the vacuum beside each face. The film's own edges are its last filled and first empty levels, wherever in the film they lie. The crystal's edges are those of the bulk, placed by the mean potential at the middle layers' cations, so they leave out surface states and confinement.", "the_film's_own_edges": {"r²SCAN+rVV10": {"top": {"ionisation_energy": 7.23, "electron_affinity": 4.07}, "bottom": {"ionisation_energy": 7.63, "electron_affinity": 4.47}, "gap": 3.17}, "one-shot HSE06": {"top": {"ionisation_energy": 8.08, "electron_affinity": 3.4}, "bottom": {"ionisation_energy": 8.49, "electron_affinity": 3.8}, "gap": 4.68}}, "the_crystal's_edges": {"r²SCAN+rVV10": {"top": {"ionisation_energy": 8.65, "electron_affinity": 3.48}, "bottom": {"ionisation_energy": 9.05, "electron_affinity": 3.88}, "gap": 5.17}, "one-shot HSE06": {"top": {"ionisation_energy": 9.36, "electron_affinity": 3.02}, "bottom": {"ionisation_energy": 9.76, "electron_affinity": 3.42}, "gap": 6.34}}, "a_triplet's_energy_over_this_state_in_r²SCAN+rVV10": "about 3.4. "}, "r²SCAN+rVV10_structure": {"about": "Coordinations are Hoppe's effective ones, with their weighted bond lengths. An anion's charge is Bader's, with its hydrogens'. A face's anions are those down to 1.2 Å under its outer layer of cations.", "space_group_within_0.05_A": "P1", "its_cut_leaves_two_like_faces": true, "the_crystal": {"coordination": 6.8, "bond_A": 2.143, "bader_charge_e": 2.67, "anions": ["8 O on 4 cations at 2.21 Å, -1.34 e"]}, "layers_of_cations_from_the_top": {"coordination": [7.0, 6.7, 7.3, 6.8, 6.9, 6.8, 7.2, 6.8], "bond_A": [2.135, 2.129, 2.173, 2.149, 2.152, 2.151, 2.159, 2.106], "bader_charge_e": [2.62, 2.65, 2.68, 2.68, 2.68, 2.68, 2.68, 2.61]}, "spacings_between_them_A": [1.722, 1.822, 1.817, 1.751, 1.804, 1.871, 1.646], "their_changes_from_the_crystal's_percent": [-3.4, 2.2, 2.0, -1.8, 1.2, 4.9, -7.7], "each_face's_anions_and_any_foreign_ones_inside": {"top": ["1 O on 3 cations at 2.06 Å, -1.28 e", "1 O of a peroxide on 1 cation at 2.01 Å, -0.55 e", "4 O of a peroxide on 2 cations at 2.19 Å, -0.66 e", "1 O of a peroxide on 3 cations at 2.15 Å, -0.79 e"], "bottom": ["1 O on 3 cations at 2.06 Å, -1.28 e", "3 O of a peroxide on 1 cation at 2.02 Å, -0.54 e", "1 O of a peroxide on 2 cations at 2.15 Å, -0.74 e", "2 O of a peroxide on 3 cations at 2.19 Å, -0.80 e"]}, "cell_A": [[5.157, 0.0, 0.0], [0.0, 7.131, 0.0], [0.0, 0.0, 29.7]], "fractional_positions": {"O": "0.9572 0.9094 0.7640; 0.9275 0.4831 0.7368; 0.8333 0.0186 0.7268; 0.4129 0.6110 0.7187; 0.4159 0.4034 0.7179; 0.2985 0.0014 0.6977; 0.9149 0.5067 0.6871; 0.7882 0.7958 0.6500; 0.7913 0.2063 0.6497; 0.2859 0.2799 0.6405; 0.2867 0.7276 0.6387; 0.7061 0.5028 0.5919; 0.2072 0.0063 0.5883; 0.7158 0.9977 0.5789; 0.1823 0.4971 0.5731; 0.2828 0.7646 0.5265; 0.7846 0.2701 0.5252; 0.7797 0.7302 0.5242; 0.2822 0.2390 0.5213; 0.2075 0.5107 0.4667; 0.7081 0.0095 0.4649; 0.7011 0.4894 0.4627; 0.2009 0.9889 0.4609; 0.3084 0.2553 0.4111; 0.7945 0.7467 0.4065; 0.8014 0.2505 0.4008; 0.2957 0.7482 0.3970; 0.7163 0.9836 0.3462; 0.2135 0.0215 0.3424; 0.7201 0.5154 0.3424; 0.2163 0.4792 0.3413; 0.2686 0.7324 0.2882; 0.7083 0.2381 0.2854; 0.7741 0.7927 0.2825; 0.2165 0.2272 0.2761; 0.7595 0.6309 0.2528; 0.2712 0.8418 0.2460; 0.2478 0.3491 0.2360", "Hf": "0.0480 0.7754 0.7066; 0.0677 0.2370 0.7014; 0.5308 0.5087 0.6539; 0.4957 0.9992 0.6381; 0.9994 0.7476 0.5848; 0.9897 0.2546 0.5847; 0.4918 0.4989 0.5250; 0.4936 0.0029 0.5220; 0.9899 0.7460 0.4662; 0.0001 0.2551 0.4629; 0.4940 0.0032 0.4051; 0.5065 0.5014 0.4025; 0.9880 0.7474 0.3445; 0.9610 0.2524 0.3371; 0.4795 0.0020 0.2886; 0.4740 0.4779 0.2822"}}, "notes_on_the_results": {"doubts": ["Any faces with which it leaves its phase are passed over, so its faces needn't be those that it has at other thicknesses.", "No barrier towards the lower film was calculated, so this one may only rest on a shoulder on the way there.", "The bare film leaves this phase, so the energy of the change from it includes that, and is only rough. "]}, "run_times": ["a crystal's r²SCAN+rVV10 relaxation in VASP, with steps from PET-MAD, 6 runs (12 atoms): 264 to 519 s each on 8 vCPUs (AMD EPYC).", "a search of the faces with the learned potential PET-MAD, 5 runs (48 to 54 atoms): 226 to 568 s each on 16 vCPUs (AMD EPYC, Intel Xeon).", "a film's r²SCAN+rVV10 relaxation in VASP, with steps from PET-MAD, 15 runs (48 to 54 atoms): 566 to 2,227 s each on 16 vCPUs (AMD EPYC, Intel Xeon).", "relaxations with the learned potential PET-MAD, 6 runs (48 to 54 atoms): 61 to 108 s each on 8 vCPUs (AMD EPYC, Intel Xeon).", "a film's single points in VASP, in r²SCAN+rVV10, r²SCAN, PBEsol and the LDA, with Bader's charges by critic2, 2 runs (48 to 54 atoms): 603 to 633 s each on 16 vCPUs (AMD EPYC).", "a film's r²SCAN+rVV10 single point in VASP, as a triplet (54 atoms): 2,717 s on 16 vCPUs (AMD EPYC).", "a film's one-shot HSE06 single point in VASP, after one in r²SCAN+rVV10, 2 runs (48 to 54 atoms): 631 to 963 s each on 16 vCPUs (AMD EPYC).", "a crystal's single points in VASP, in r²SCAN+rVV10, r²SCAN, PBEsol and the LDA, with Bader's charges by critic2, 2 runs (12 atoms): 150 to 288 s each on 8 vCPUs (AMD EPYC).", "a crystal's one-shot HSE06 single point in VASP, after one in r²SCAN+rVV10, 3 runs (12 atoms): 135 to 212 s each on 8 vCPUs (AMD EPYC).", "a crystal's r²SCAN+rVV10 relaxation in VASP, with steps from PET-MAD, 3 runs (12 to 24 atoms): 415 to 482 s each on 16 vCPUs (AMD EPYC).", "a crystal's single points in VASP, in r²SCAN+rVV10, r²SCAN, PBEsol and the LDA, with Bader's charges by critic2 (12 atoms): 176 s on 16 vCPUs (AMD EPYC).", "a film's HSE06 single point in VASP, after one in r²SCAN+rVV10 (48 atoms): 2,950 s on 32 vCPUs (AMD EPYC).", "a crystal's HSE06 single point in VASP, after one in r²SCAN+rVV10 (12 atoms): 969 s on 32 vCPUs (AMD EPYC).", "a molecule's r²SCAN+rVV10 relaxation in VASP, with steps from PET-MAD, and its single points in the other functionals (2 atoms): 832 s on 16 vCPUs (AMD EPYC)."]}